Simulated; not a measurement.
{"series": "Core levels of the products of the adsorption of the compounds MI4 on bare CoSi₂(111), ending in a Si–Co–Si trilayer", "what_changes": "the central atom M", "about": "These values are gathered from the members' own records, and the series may have further members that aren't given here. A pair of members is compared in the methods that have both. The methods disagree on it if two put it in opposite orders, each by more than any stated margin, and it's otherwise too close to tell if one is within that margin. Signs are counted likewise. A percentage is null where the mean size is within the margin. Agreement between methods doesn't show that they're right.", "quantities": [{"quantity": "shift of the named atom's line from the free molecule's, in eV", "methods_and_checks": ["Plane-wave PAW DFT in VASP 6.6.1, as the difference of total energies with and without a core hole, corrected on a surface for the hole's periodic images. Each functional takes the same structure, which r²SCAN+rVV10 in our DFT code relaxed, mostly from a learned potential's proposal. Each element's binding energies are tied to one measured line, so the functionals' agreement on their size shows little, and it's their changes between members that test them. The runs have a frozen core, and on our test molecules r²SCAN's 2p shifts of Al, Si, P and S were on average 6 to 7% larger than all-electron PySCF's, by up to 0.6 eV, and some metals' were off by as large a share or more. A small shift whose initial- and final-state parts nearly cancel can be off by a larger one. A member with unlike atoms of an element gives the sort that its note names. Unless the quantity names an element, that atom can be of another element from one member to the next, as the one that binds comes first. Outside metals each face has its own zero, its vacuum level, so a change of binding energy between faces includes that of their potentials, and spectra wouldn't show it as it stands. Members can differ in their site and coverage, and their own records have the known errors."], "members": [{"member": "SiI4", "note": "2p3/2 of Si in I2Si, bonded to 2 I, and to Co and Si of the surface; counted from free SiI4's Si bonded to 4 I; its sort is unchecked against measurements", "r²SCAN": -3.38, "RPBE": -3.32, "PBEsol": -3.26}, {"member": "TiI4", "note": "The runs have no spin, and for such a Ti cases with and without spin compare poorly.", "RPBE": -3.47, "PBEsol": -3.39}, {"member": "HfI4", "note": "4f7/2 of Hf in HfI3, bonded to 3 I, and to 4 Si and 3 Co of the surface; counted from free HfI4's Hf bonded to 4 I; its sort is unchecked against measurements", "r²SCAN": -2.55, "RPBE": -2.54, "PBEsol": -2.48}]}, {"quantity": "I 3d5/2 binding energy from the Fermi level, in eV", "methods_and_checks": ["Plane-wave PAW DFT in VASP 6.6.1, as the difference of total energies with and without a core hole, corrected on a surface for the hole's periodic images. Each functional takes the same structure, which r²SCAN+rVV10 in our DFT code relaxed, mostly from a learned potential's proposal. Each element's binding energies are tied to one measured line, so the functionals' agreement on their size shows little, and it's their changes between members that test them. The runs have a frozen core, and on our test molecules r²SCAN's 2p shifts of Al, Si, P and S were on average 6 to 7% larger than all-electron PySCF's, by up to 0.6 eV, and some metals' were off by as large a share or more. A small shift whose initial- and final-state parts nearly cancel can be off by a larger one. A member with unlike atoms of an element gives the sort that its note names. Unless the quantity names an element, that atom can be of another element from one member to the next, as the one that binds comes first. Outside metals each face has its own zero, its vacuum level, so a change of binding energy between faces includes that of their potentials, and spectra wouldn't show it as it stands. Members can differ in their site and coverage, and their own records have the known errors."], "members": [{"member": "SiI4", "note": "3d5/2 of I, bonded to Si and Co of the surface; its sort is unchecked against measurements", "r²SCAN": 619.51, "RPBE": 619.57, "PBEsol": 619.59}, {"member": "TiI4", "note": "3d5/2 of I, bonded to Co and Si of the surface; its sort is unchecked against measurements", "r²SCAN": 619.47, "RPBE": 619.53, "PBEsol": 619.54}, {"member": "HfI4", "note": "3d5/2 of I, bonded to Co and Si of the surface; its sort is unchecked against measurements", "r²SCAN": 619.27, "RPBE": 619.35, "PBEsol": 619.37}], "agreement": {"margin": 0.1, "all methods": {"on_each_member's_sign": {"agree": 3, "disagree": 0}, "on_each_pair's_order": {"agree": 2, "disagree": 0, "too_close_to_tell": 1}}, "RPBE against r²SCAN": {"on_each_member's_sign": {"agree": 3, "disagree": 0}, "on_each_pair's_order": {"agree": 2, "disagree": 0, "too_close_to_tell": 1}, "mean_difference": 0.0667, "mean_absolute_difference_as_percent_of_the_mean_size": 0.0, "mean_absolute_difference_in_changes_between_members_as_percent_of_their_mean_size": 8.3}, "PBEsol against r²SCAN": {"on_each_member's_sign": {"agree": 3, "disagree": 0}, "on_each_pair's_order": {"agree": 2, "disagree": 0, "too_close_to_tell": 1}, "mean_difference": 0.0833, "mean_absolute_difference_as_percent_of_the_mean_size": 0.0, "mean_absolute_difference_in_changes_between_members_as_percent_of_their_mean_size": 12.5}}}, {"quantity": "shift from the substrate's own line, of a surface atom that the species has changed, in eV", "methods_and_checks": ["Plane-wave PAW DFT in VASP 6.6.1, as the difference of total energies with and without a core hole, corrected on a surface for the hole's periodic images. Each functional takes the same structure, which r²SCAN+rVV10 in our DFT code relaxed, mostly from a learned potential's proposal. Each element's binding energies are tied to one measured line, so the functionals' agreement on their size shows little, and it's their changes between members that test them. The runs have a frozen core, and on our test molecules r²SCAN's 2p shifts of Al, Si, P and S were on average 6 to 7% larger than all-electron PySCF's, by up to 0.6 eV, and some metals' were off by as large a share or more. A small shift whose initial- and final-state parts nearly cancel can be off by a larger one. A member with unlike atoms of an element gives the sort that its note names. Unless the quantity names an element, that atom can be of another element from one member to the next, as the one that binds comes first. Outside metals each face has its own zero, its vacuum level, so a change of binding energy between faces includes that of their potentials, and spectra wouldn't show it as it stands. Members can differ in their site and coverage, and their own records have the known errors."], "members": [{"member": "SiI4", "note": "2p3/2 of surface Co bonded to 7 Si, and to Si of the species; its sort is unchecked against measurements", "r²SCAN": 0.12, "RPBE": 0.1, "PBEsol": 0.1}, {"member": "TiI4", "note": "2p3/2 of surface Co bonded to 7 Si, and to I and Ti of the species; its sort is unchecked against measurements", "r²SCAN": -0.11, "RPBE": -0.13, "PBEsol": -0.11}, {"member": "HfI4", "note": "2p3/2 of surface Si bonded to 3 Co and 2 Si, and to I and Hf of the species; its sort is unchecked against measurements", "r²SCAN": -0.14, "RPBE": -0.16, "PBEsol": -0.13}], "agreement": {"margin": 0.1, "all methods": {"on_each_member's_sign": {"agree": 2, "disagree": 0, "too_close_to_tell": 1}, "on_each_pair's_order": {"agree": 2, "disagree": 0, "too_close_to_tell": 1}}, "RPBE against r²SCAN": {"on_each_member's_sign": {"agree": 2, "disagree": 0, "too_close_to_tell": 1}, "on_each_pair's_order": {"agree": 2, "disagree": 0, "too_close_to_tell": 1}, "mean_difference": -0.02, "mean_absolute_difference_as_percent_of_the_mean_size": 16.2, "mean_absolute_difference_in_changes_between_members_as_percent_of_their_mean_size": 0.0}, "PBEsol against r²SCAN": {"on_each_member's_sign": {"agree": 2, "disagree": 0, "too_close_to_tell": 1}, "on_each_pair's_order": {"agree": 2, "disagree": 0, "too_close_to_tell": 1}, "mean_difference": -0.00333, "mean_absolute_difference_as_percent_of_the_mean_size": 8.1, "mean_absolute_difference_in_changes_between_members_as_percent_of_their_mean_size": 11.5}}}]}